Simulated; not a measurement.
{"formula": "Sc2MgNi2", "space_group": "P4/mbm", "property": "electric field gradients and quadrupole couplings", "method": {"name": "r²SCAN", "program": "our DFT code", "known_error": "In our tests on 74 crystals, 83 quadrupole couplings of various elements lay typically 10% from the measured ones, and within 25% four times in five, though small ones can be far off."}, "notes": ["The gradients are for atoms at rest. Vzz is the tensor's principal value of largest size. A coupling is the size of eQVzz/h, for the isotope's tabulated quadrupole moment Q (Stone, IAEA, INDC(NDS)-0833, 2021).", "The gradient at Ni is less sure than the known error says. In our repeats of gradients over 0.3 × 10²¹ V/m² that passed our other checks, our DFT code's and VASP's sizes differed by over a quarter at 17 of 48 sites of Ni and 12 of 44 of Ir, against 4% of all others."], "caution": "Some of these results are doubtful; see the notes after them.", "structure": {"cell": {"a": 7.179, "c": 3.312}, "sites": [["Sc", "4g", 0.1616, 0.6616, 0], ["Mg", "2b", 0, 0, 0.5], ["Ni", "4h", 0.3709, 0.8709, 0.5]], "relaxed_in": "r²SCAN", "starting_structure": "a calculated one from the Open Quantum Materials Database"}, "values": {"sites": {"Sc": {"Vzz_1e21_V_per_m2": 2.36, "asymmetry": 0.01, "Vzz_axis": "at right angles to c", "isotope": "45Sc", "quadrupole_coupling_size_MHz": 12.6, "highest_NQR_line_MHz": 2.69}, "Mg": {"Vzz_1e21_V_per_m2": 1.92, "asymmetry": 0.0, "isotope": "25Mg", "quadrupole_coupling_size_MHz": 9.23, "highest_NQR_line_MHz": 2.77}, "Ni": {"Vzz_1e21_V_per_m2": 3.54, "asymmetry": 0.58, "isotope": "61Ni", "quadrupole_coupling_size_MHz": 13.9, "highest_NQR_line_MHz": 7.31}}}, "ground_state": {"method": "r²SCAN", "program": "our DFT code", "energy_above_hull_meV_per_atom": 21, "magnetic_order": "none"}, "notes_on_the_results": {"notes": ["Among the atoms of Sc, Vzz lies along 2 different directions.", "At Mg and Ni, a coarser mesh of k-points may change the gradient by up to a quarter, or by 0.04 × 10²¹ V/m² where it is small."]}, "run_times": {"this_property": ["Our DFT code, r²SCAN single point with electric field gradients (10 atoms, 2,176 k-points): 18 s on 16 vCPUs (AMD EPYC).", "Our DFT code, r²SCAN single point with electric field gradients (10 atoms, 1,078 k-points): 33 s on 4 vCPUs (AMD EPYC).", "Together these used 7.0 vCPU-minutes."]}}